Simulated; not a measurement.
{"formula": "CuHg2TeO6", "space_group": "C2/m", "property": "band gap", "method": {"name": "HSE06, without phonons or spin–orbit coupling, but for the values that name the coupling", "program": "dft", "known_error": "In our tests on nine magnetic oxides of copper, HSE06's gap was always wider than the measured one, by 1.4 eV on average."}, "notes": ["Whether the gap is direct is judged in the zone of the magnetic cell, which is twice as large as the crystal's primitive cell and folds its bands.", "That is with the moments along c, and is only an estimate, since a magnet's band edges may be other states in the two methods.", "The remaining notes are on the crystal's structure and ground state.", "r²SCAN binds monovalent Cu in oxides too weakly against divalent Cu and the metal, by about 0.1 eV for each Cu atom in our test against measurement. So it makes Cu₂O unstable against CuO and Cu, though the real one is stable.", "r²SCAN can choose the wrong magnetic order, or give one to a crystal that really has none."], "values": {"band_gap_eV": 1.53, "gap_type": "direct", "least_direct_gap_eV": 1.53, "band_gap_with_spin_orbit_eV": 1.52, "sizes_of_the_largest_moments_within_atomic_spheres_μB": {"Cu": 0.75}}, "structure": {"cell": {"a": 10.298, "b": 5.385, "c": 5.14, "beta": 119.03}, "sites": [["Cu", "2a", 0, 0, 0], ["Hg", "4i", 0.2377, 0, 0.7155], ["Te", "2d", 0, 0.5, 0.5], ["O", "4i", 0.3008, 0, 0.1794], ["O", "8j", 0.0682, 0.2467, 0.3186]], "relaxed_in": "r²SCAN", "starting_structure": "a calculated one from the Alexandria database"}, "ground_state": {"method": "r²SCAN", "program": "dft", "energy_above_hull_meV_per_atom": 47, "band_gap_eV": 0.45, "band_gap_with_spin_orbit_eV": 0.44, "magnetic_order": "antiferromagnetic"}, "notes_on_the_results": {"notes": ["The gap with spin–orbit coupling is HSE06's, less the 0.01 eV that the coupling takes from the gap in r²SCAN on this structure.", "The coupling changes the ground state's gap by at most a third, and on average narrows its direct gaps by under a third of the least one, so the bands are taken not to be inverted by it."]}, "run_times": {"this_property": ["HSE06 single point with band energies (20 atoms, 32 k-points, bands at 4 k-points, spin-polarised): 30 s on 16 vCPUs (AMD EPYC)."]}}